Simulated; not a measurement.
{"formula": "Ca2Nb2O7", "space_group": "Fd-3m", "property": "core-level binding energy in X-ray photoemission", "of": {"line": "Nb 3d5/2"}, "method": {"name": "HSE06 without the valence electrons' spin–orbit coupling, with a core electron taken out of one atom in a supercell of 88 atoms, and the valence electrons relaxed (ΔSCF)", "program": "dft", "known_error": "In our tests without moments, this calculation in HSE06 put 15 measured lines of elements past Ti too low by 0.4 to 2.8 eV, so only differences between one element's crystals should be set against measurements."}, "notes": ["The hole leaves the supercell charged. The DFT code adds 0.38 eV for its periodic images, with the electrons' permittivity of 5.1 that it gives in r²SCAN.", "Counted from the valence band's top, an energy tells as much of that top as of the atom's charge, and a spectrum that is counted from the Fermi level would lie higher.", "The energies are the calculation's own, with no measured line to set their scale. In the supercell, the DFT code's search for a lower state of the electrons was off. Satellites, vibrations and surfaces are left out.", "The remaining notes are on the crystal's structure and ground state.", "A real form can lie above another if it is made at high pressure or temperature. DFT can also misrank two forms, as r²SCAN puts rutile above anatase, and hcp Co above bcc.", "The gap in r²SCAN is typically 20 to 30% too narrow, by our tests."], "values": {"binding_energy_from_the_valence_band_top_eV": 204.5, "counted_from": "the valence band's top"}, "structure": {"origin_choice": 2, "cell": {"a": 10.435}, "sites": [["Ca", "16c", 0, 0, 0], ["Nb", "16d", 0.5, 0.5, 0.5], ["O", "8a", 0.125, 0.125, 0.125], ["O", "48f", 0.4325, 0.125, 0.125]], "relaxed_in": "r²SCAN", "starting_structure": "a calculated one from the Materials Project"}, "ground_state": {"method": "r²SCAN", "program": "dft", "energy_above_hull_meV_per_atom": 40, "magnetic_order": "none"}, "notes_on_the_results": {"notes": ["The same calculation in plain r²SCAN gives 206.14 eV. Part of that difference is the core's own, and alike in all of the element's crystals.", "The remaining notes are on the crystal's structure and ground state.", "The crystal lies 40 meV per atom above another structure of this formula, in space group Pna2_1."]}, "run_times": {"this_property": ["HSE06 single point (22 atoms, 32 k-points): 13 s on 16 vCPUs (AMD EPYC).", "r²SCAN DFPT permittivity and Born charges with their ground state (22 atoms, 4×4×4 k-mesh, 4×4×4 k-mesh for the density and further k-points of its own for the field's response): 6 s on 16 vCPUs (AMD EPYC).", "pydefect, image-charge correction: 1 s on 4 vCPUs (AMD EPYC).", "HSE06 ΔSCF core-level binding energy from a ground state and a spin-polarised core-hole run (88 atoms, 2×2×2 k-mesh): 17 min on 32 vCPUs (AMD EPYC).", "r²SCAN single point (22 atoms, 32 k-points): 12 s on 4 vCPUs (Intel Xeon).", "r²SCAN ΔSCF core-level binding energy from a ground state and a spin-polarised core-hole run (88 atoms, 2×2×2 k-mesh): 1.8 min on 16 vCPUs (AMD EPYC).", "Together these used 9.9 vCPU-hours."]}}